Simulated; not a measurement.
{"formula": "TiV2O4", "space_group": "Fd-3m", "property": "surface energy and band edges", "of": {"face": "(1 1 1)", "terminations": ["V, with Ti at 0.62 Å beneath it as cut", "Ti, with 4 O at 0.62 Å beneath it as cut"]}, "method": {"name": "r²SCAN+U (U = 1.4 eV on Ti and 1 eV on V) on a slab, with HSE06 for the band edges that are marked so", "program": "dft"}, "notes": ["The cut breaks 9.5 V–O (2.12 to 2.14 Å) and 6.4 Ti–O (1.85 Å) bonds per nm², for the two new faces together.", "The slab's two sides differ, so its energy and stress are their means, and any pair of numbers is in the order of the terminations.", "With a U, the d or f electrons at a face may have several states, and no other was sought.", "The slab is bare and stoichiometric. A learned potential (PET-OMat) chose its cut and starting positions, from which r²SCAN+U relaxed it, with its middle held.", "The remaining notes are on the crystal's structure and ground state.", "In our tests on oxides, the gap in r²SCAN with a U missed measured ones by 0.5 eV on average, and was about as often too wide as too narrow.", "r²SCAN+U can choose the wrong magnetic order, or give one to a crystal that really has none."], "caution": "Some of these results are doubtful; see the notes after them.", "structure": {"origin_choice": 2, "cell": {"a": 8.521}, "sites": [["Ti", "8a", 0.125, 0.125, 0.125], ["V", "16d", 0.5, 0.5, 0.5], ["O", "32e", 0.2502, 0.2502, 0.2502]], "relaxed_in": "r²SCAN+U (U = 1.4 eV on Ti and 1 eV on V)", "starting_structure": "a calculated one from the Open Quantum Materials Database", "slab": {"atoms": 140, "thickness_A": 24.6, "surface_cell": {"a": 6.01, "b": 10.46, "gamma": 90.0}}}, "values": {"mean_surface_energy_J_per_m2": null, "ionisation_energy_eV": null, "electron_affinity_eV": null}, "ground_state": {"method": "r²SCAN+U", "program": "dft", "energy_above_hull_meV_per_atom": 0, "magnetic_order": "antiferromagnetic"}, "notes_on_the_results": {"notes": ["The slab, or the cell that it's set against, may not have kept the crystal's state of spins and orbitals, since the slab has under a quarter of that cell's gap. So its figures are unreliable, and none is given as a value.", "The remaining notes are on the crystal's structure and ground state.", "In its magnetic order, a distortion strains the crystal by up to 0.4% and shifts atoms by up to 0.03 Å, which is averaged out in the structure that is given."], "on_the_method": {"known_error": "None applies, since it gives no value."}}, "run_times": {"this_property": ["The learned potential PET-OMat, first guess at the structure, which DFT may not use (28 atoms): 9 s on 4 vCPUs (AMD EPYC).", "The learned potential PET-OMat, screening and relaxations of candidate slabs, 4 runs: from 3.0 min (at most 96 atoms, 1 face) to 9.2 min (at most 200 atoms, 3 faces) on 16 vCPUs (AMD EPYC), summing to 21 min.", "r²SCAN+U single point, 29 runs (spin-polarised): from 19 s (28 atoms, 100 k-points) to 14 min (140 atoms, 15 k-points, cell with vacuum) on 16 vCPUs (AMD EPYC), summing to 2.3 h.", "r²SCAN+U single point, 3 runs (28 atoms, spin-polarised): from 36 s (48 k-points) to 64 s (40 k-points) on 4 vCPUs (AMD EPYC), summing to 2.4 min.", "r²SCAN+U single point, 4 runs (spin-polarised, cell with vacuum): from 7.3 min (168 atoms, 9 k-points) to 2.2 h (140 atoms, 54 k-points) on 32 vCPUs, summing to 3.2 h.", "r²SCAN+U relaxation in a fixed cell, 9 runs (spin-polarised, cell with vacuum): from 1.7 min (56 atoms, 9 k-points, 6 steps) to 8.2 min (84 atoms, 16 k-points, 7 steps) on 16 vCPUs (AMD EPYC), summing to 40 min.", "r²SCAN+U relaxation in a fixed cell, 5 runs (spin-polarised, cell with vacuum): from 6.5 min (140 atoms, 12 k-points, 3 steps) to 10 min (168 atoms, 6 k-points, 7 steps) on 32 vCPUs (AMD EPYC), summing to 42 min.", "r²SCAN+U single point with band energies (168 atoms, 9 k-points, bands at 14 k-points, spin-polarised, cell with vacuum): 12 min on 32 vCPUs (AMD EPYC).", "r²SCAN+U single point with band energies (28 atoms, 32 k-points, bands at 1 k-point, spin-polarised): 29 s on 4 vCPUs (AMD EPYC).", "r²SCAN+U single point with band energies, 6 runs (spin-polarised, cell with vacuum): from 5.0 min (84 atoms, 16 k-points, bands at 20 k-points) to 21 min (168 atoms, 9 k-points, bands at 14 k-points) on 16 vCPUs (AMD EPYC), summing to 85 min.", "HSE06 single point (28 atoms, 32 k-points, spin-polarised): 75 s on 16 vCPUs (AMD EPYC).", "HSE06 single point, with its SCF unconverged (112 atoms, 4 k-points, spin-polarised, cell with vacuum): 45 min on 32 vCPUs (Intel Xeon).", "HSE06 single point, 5 runs (spin-polarised, cell with vacuum): from 1.8 h (84 atoms, 6 k-points) to 5.8 h (112 atoms, 4 k-points) on 32 vCPUs, summing to 16 h.", "HSE06 single point, 2 runs (56 atoms, spin-polarised, cell with vacuum): 38 min (4 k-points) and 94 min (9 k-points) on 16 vCPUs (AMD EPYC).", "Together these used 770 vCPU-hours.", "These runs were for 7 cuts of its faces together."]}}